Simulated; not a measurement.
{"formula": "LiCd4Ge5O14(OH)", "space_group": "P-1", "property": "elastic stiffness", "method": {"name": "r²SCAN, from the stresses under strains of about 1% with the atoms relaxed, at 0 K", "program": "dft", "known_error": "In our tests of r²SCAN on semiconductors and insulators without moments, the bulk modulus was typically 6% from the measured one (167 crystals), and the shear modulus 4%, mostly too high (57)."}, "notes": ["The constants are the independent ones, in Voigt's notation, with x along a and y in the plane of a and b.", "The first three moduli are a polycrystal's, as Hill's means of Reuss's and Voigt's bounds, and they give the sound speeds and the Debye temperature. The hydrostatic bulk modulus is a single crystal's, in the limit of zero pressure. The minimum conductivity is Cahill's estimate of what vibrations alone would carry in the same solid fully disordered, at high temperature, and isn't the crystal's.", "An elastically stable crystal can still have unstable vibrations.", "The remaining notes are on the crystal's structure and ground state.", "The gap in r²SCAN is typically 20 to 30% too narrow, by our tests."], "values": {"bulk_modulus_GPa": 88.9, "shear_modulus_GPa": 35.8, "young_modulus_GPa": 94.7, "poisson_ratio": 0.32, "elastically_stable": true, "elastic_constants_GPa": {"C11": 144, "C12": 60.8, "C13": 55.7, "C22": 146, "C23": 71.2, "C33": 155, "C44": 47.3, "C55": 30.3, "C66": 25.0, "C14": 4.4, "C15": 1.5, "C16": 7.3, "C24": 7.2, "C25": 0.7, "C26": 5.3, "C34": 20.5, "C35": 7.8, "C36": 5.1, "C45": -1.7, "C46": -2.6, "C56": 4.2}, "density_g_per_cm3": 5.32, "hydrostatic_bulk_modulus_GPa": 86.6, "bulk_modulus_bounds_GPa": [86.6, 91.2], "shear_modulus_bounds_GPa": [33.9, 37.7], "universal_anisotropy_index": 0.61, "bulk_over_shear_modulus": 2.48, "young_moduli_along_x_y_z_GPa": [112, 103, 107], "linear_compressibilities_along_x_y_z_per_TPa": [4.25, 3.44, 3.86], "longitudinal_sound_speed_km_per_s": 5.07, "transverse_sound_speed_km_per_s": 2.59, "mean_sound_speed_km_per_s": 2.91, "debye_temperature_K": 370, "minimum_lattice_thermal_conductivity_W_per_m_K": 1.0}, "structure": {"cell": {"a": 7.078, "b": 7.943, "c": 12.288, "alpha": 105.49, "beta": 93.08, "gamma": 94.44}, "sites": [["Li", "2i", 0.1766, 0.364, 0.4047], ["Cd", "2i", 0.225, 0.7561, 0.9808], ["Cd", "2i", 0.3156, 0.9634, 0.2646], ["Cd", "2i", 0.3673, 0.1824, 0.5568], ["Cd", "2i", 0.4458, 0.4037, 0.8504], ["Ge", "2i", 0.0708, 0.5259, 0.1743], ["Ge", "2i", 0.141, 0.7236, 0.4436], ["Ge", "2i", 0.2061, 0.9912, 0.7738], ["Ge", "2i", 0.2792, 0.1812, 0.0418], ["Ge", "2i", 0.3946, 0.6441, 0.6479], ["O", "2i", 0.0086, 0.0049, 0.3038], ["O", "2i", 0.0646, 0.208, 0.4957], ["O", "2i", 0.0805, 0.5448, 0.3216], ["O", "2i", 0.1035, 0.2977, 0.1192], ["O", "2i", 0.1444, 0.0662, 0.913], ["O", "2i", 0.1519, 0.4731, 0.8895], ["O", "2i", 0.235, 0.5885, 0.5245], ["O", "2i", 0.2449, 0.6756, 0.1506], ["O", "2i", 0.2724, 0.7765, 0.7597], ["O", "2i", 0.3162, 0.886, 0.4368], ["O", "2i", 0.3393, 0.0109, 0.0956], ["O", "2i", 0.3806, 0.1199, 0.7316], ["O", "2i", 0.4023, 0.2387, 0.3787], ["O", "2i", 0.4411, 0.4524, 0.6788], ["O", "2i", 0.4658, 0.3237, 0.0242], ["H", "2i", 0.0216, 0.0814, 0.3878]], "relaxed_in": "r²SCAN", "starting_structure": "a calculated one from the Materials Project"}, "ground_state": {"method": "r²SCAN", "program": "dft", "energy_above_hull_meV_per_atom": 1, "magnetic_order": "none"}, "run_times": {"this_property": ["r²SCAN relaxation in a fixed cell for the elastic constants, 13 runs (52 atoms, 36 k-points): from 39 s (7 steps) to 2.5 min (8 steps) on 16 vCPUs, summing to 22 min."]}}